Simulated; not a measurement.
{"formula": "C4H8O8V", "space_group": "Aea2", "property": "Bader charges", "method": {"name": "r²SCAN+U+rVV10 (U = 1 eV on V), with Bader's analysis of the density", "program": "our DFT code", "known_error": "In our tests on over 100 crystals, our DFT code's and VASP's mean charges of an element differed by 0.01 e in the median, and by about 0.3 e at most, in perchlorates, where our DFT code's match a calculation with all the electrons."}, "notes": ["Sites are numbered by element in the order of the structure's list, and are given only where an element's atoms differ by 0.05 e or more.", "A Bader charge is not an oxidation state: in a salt it's usually smaller, and in an alloy it also counts how the atoms share the space.", "Our own script averages the atoms' charges, and gives any maximum of the density on a bond between two like atoms of a non-metal or metalloid to those atoms.", "The remaining notes are on the crystal's structure and ground state.", "r²SCAN+U+rVV10 can choose the wrong magnetic order, or give one to a crystal that really has none.", "A U can give moments to a compound with one d electron that really has none, as it does the metal SrVO₃, and VO₂, whose ions really pair."], "caution": "The crystal's structure or ground state is in some doubt; see the notes after the results.", "structure": {"cell": {"a": 8.628, "b": 10.851, "c": 8.475}, "sites": [["V", "4a", 0, 0, -0.0052], ["H", "8b", 0.0142, 0.1523, 0.4019], ["H", "8b", 0.1588, 0.4368, 0.9187], ["H", "8b", 0.2254, 0.15, 0.1075], ["H", "8b", 0.2081, 0.1592, 0.9199], ["C", "8b", 0.0716, 0.4022, 0.8367], ["C", "8b", 0.1457, 0.3233, 0.7109], ["O", "4a", 0, 0, 0.2528], ["O", "4a", 0, 0, 0.8073], ["O", "8b", 0.1231, 0.3526, 0.5673], ["O", "8b", 0.1985, 0.1017, 0.0105], ["O", "8b", 0.2253, 0.2328, 0.7522]], "relaxed_in": "r²SCAN+U+rVV10 (U = 1 eV on V)", "starting_structure": "a measured one from the Crystallography Open Database"}, "values": {"mean_charges_e": {"V": 2.14, "H": 0.39, "C": 1.09, "O": -1.2}, "charges_of_unlike_sites_e": {"H1": 0.1, "H2": 0.13, "H3": 0.66, "H4": 0.65, "C1": 0.44, "C2": 1.73, "O1": -1.18, "O2": -0.82, "O3": -1.24, "O4": -1.28, "O5": -1.26}, "mean_basin_volumes_Å3": {"V": 7.5, "H": 3.6, "C": 6.7, "O": 16.2}}, "ground_state": {"method": "r²SCAN+U+rVV10", "program": "our DFT code", "energy_above_hull_meV_per_atom": 124, "magnetic_order": "ferromagnetic", "kind_of_order_is_decided_in_this_method": false}, "notes_on_the_results": {"notes": ["The basins leave out 3% of the cell, where the density is under 0.001 electrons per bohr³.", "The remaining notes are on the crystal's structure and ground state.", "The magnetic order is undecided, since the lowest states are too close to rank with confidence."]}, "run_times": {"this_property": ["Our DFT code, r²SCAN+U+rVV10 single point with Bader charges (42 atoms, 128 k-points, spin-polarised): 1.9 min on 16 vCPUs (Intel Xeon)."]}}